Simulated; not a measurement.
{"formula": "SrPdO3", "space_group": "C222_1", "property": "Bader charges", "method": {"name": "r²SCAN, with Bader's analysis of the density", "program": "our DFT code", "known_error": "In our tests on over 100 crystals, our DFT code's and VASP's mean charges of an element differed by 0.01 e in the median, and by about 0.3 e at most, in perchlorates, where our DFT code's match a calculation with all the electrons."}, "notes": ["Sites are numbered by element in the order of the structure's list, and are given only where an element's atoms differ by 0.05 e or more.", "A Bader charge is not an oxidation state: in a salt it's usually smaller, and in an alloy it also counts how the atoms share the space.", "Our own script averages the atoms' charges, and gives any maximum of the density on a bond between two like atoms of a non-metal or metalloid to those atoms.", "The remaining notes are on the crystal's structure and ground state.", "In our tests on compounds of Rh, Ir, Pd, Pt or Au with oxygen or a halogen, the gap in r²SCAN was typically 30 to 50% narrower than HSE06's, which may itself be too wide."], "structure": {"cell": {"a": 5.618, "b": 9.563, "c": 9.664}, "sites": [["Sr", "4a", 0.0454, 0, 0], ["Sr", "4b", 0, 0.3502, 0.25], ["Pd", "8c", 0.0387, 0.3295, 0.8871], ["O", "4a", 0.6129, 0, 0], ["O", "4b", 0, 0.828, 0.25], ["O", "8c", 0.1458, 0.2455, 0.4593], ["O", "8c", 0.2271, 0.4072, 0.7217]], "relaxed_in": "r²SCAN", "starting_structure": "a calculated one from the Open Quantum Materials Database"}, "values": {"mean_charges_e": {"Sr": 1.65, "Pd": 1.43, "O": -1.03}, "charges_of_unlike_sites_e": {"O1": -1.09, "O2": -0.97, "O3": -1.08, "O4": -0.97}, "mean_basin_volumes_Å3": {"Sr": 16.3, "Pd": 10.9, "O": 12.6}}, "ground_state": {"method": "r²SCAN", "program": "our DFT code", "energy_above_hull_meV_per_atom": 9, "magnetic_order": "none"}, "run_times": {"this_property": ["Our DFT code, r²SCAN single point with Bader charges (20 atoms, 144 k-points): 34 s on 4 vCPUs (AMD EPYC)."]}}